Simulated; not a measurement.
{"material": "amorphous SiO₂/largely crystalline HfO₂ with an oxide layer of 50% B and 50% Ba, at 10.9×10¹⁴ cations/cm²", "family": "thinner and thicker dipole layers between amorphous silica and largely crystalline hafnia", "design": {"dopant": "B", "codopant": "Ba", "share": 50, "cations": 12}, "added_cations_1e14_per_cm2": {"B": 5.44, "Ba": 5.44}, "method": "Learned potentials made this structure. NEP89 quenched the two films, and PET-MAD relaxed them, and then, with every mass set to 25 u, melted the middle of the stack at 5000 K, held it at 3200 K for 4.5 ps, cooled it to 1400 K in 9 ps and then to 100 K, and relaxed it. r²SCAN at 500 eV (PAW, Γ point, dipole correction) then relaxed it for up to 12 steps, towards 0.12 eV/Å. Atoms tagged 0 stayed where the potentials put them, and those tagged 2 moved as one body. The undoped stacks' and crystalline oxides' values were calculated beforehand in the DFT code, with the same PAW files. A threshold shift is the vacuum step of a blank, which is the same stack with a layer of HfO₂, less this stack's. The blank's layer has as many cations as this one. What HSE06 adds to the blank is taken from a blank with eight. No cell was tested for whether bonds still join the silica to the hafnia.", "check_against_measurements": "At this dose the method failed its check. With La, Al and Y, mean shifts from the blank were 0.37 V off, where predicting no shift gives 0.29, though the three came out in the measured order. From the stack with no layer, which wasn't the check's zero, they were 0.20 V off. The measured values were interpolated or scaled from other doses, and the other elements and quantities are unchecked at this one. No measured shift was compared for B. No measured shift was compared for Ba.", "limits": "There is no silicon channel, gate metal or fixed charge, and the layer was put at the interface by hand. The potentials have no explicit long-range electrostatics. PET-MAD's energies favour large dipoles more than r²SCAN's do, so it probably exaggerates differences between layers. The slab's free faces can set its gap. The melt's height is fixed by an assumed volume for each oxide, which the added thickness mostly repeats.", "note": "This is one small glass. Its step scatters from glass to glass by 0.6 to 1.2 V, depending on the layer, so only the mean of many is a prediction. A state's shares are as the DFT code divides it among the atoms, and another division would give other shares.", "zero_of_the_shifts": "The blank only adds HfO₂ to HfO₂, which should shift nothing, yet its vacuum step lies 0.41 ± 0.05 V from that of the stack with no layer, for an unknown cause. So the zero of these shifts is unsure by about that much, and those from the blank were mostly more negative than the measured ones.", "threshold_shift_of_all_cells_V": {"mean": -1.171, "standard_error": 0.091, "cells": 126, "mean_from_the_stack_with_no_layer": -0.758}, "r2SCAN": {"vacuum_step_hafnia_less_silica_eV": -0.868, "slab_gap_eV": 3.631, "highest_filled_state_shares": {"Si": 0.01, "O": 0.93, "Hf": 0.0, "B": 0.02, "Ba": 0.04}, "lowest_empty_state_shares": {"Si": 0.0, "O": 0.44, "Hf": 0.56, "B": 0.0, "Ba": 0.0}, "threshold_shift_V": -0.481, "largest_force_left_eV_per_angstrom": 0.039, "dopants": {"B": {"effective_coordination_number": 2.84, "oxygen_bond_angstrom": 1.374, "share_of_its_oxygens_on_Si": 0.12, "share_of_its_oxygens_on_Hf": 0.71}, "Ba": {"effective_coordination_number": 6.23, "oxygen_bond_angstrom": 2.749, "share_of_its_oxygens_on_Si": 0.39, "share_of_its_oxygens_on_Hf": 0.52}}, "Si_O_Si_bridges": 45, "oxygens_on_one_Si": 6, "O_O_bonds": 0}, "structure_from_the_learned_potentials": {"cell_angstrom": [10.5, 10.5, 30.0], "elements": "Si O Si Si Si O O O O Si O O Si O O O O O Si O O Si O O Si Si O Si O Si O O O O Si O O Si O Si O O O Si Si O Si Si Si O Si O O O Si O O O O O O O O Si O O O O O Si O O O Hf Hf Hf Hf Hf Hf O Hf O Hf O O O O O Hf Hf O O O O Hf O O O Hf O O O O O Hf O O O O Hf Hf Hf Hf O O O O O O O O Hf O Hf O O O Hf O O O O Hf O O O O Hf O Hf O O Hf O O B Ba O B O B Ba O O Ba O O O O B Ba O Ba O O B O O B Ba O", "tags": "111101100011101111100011001001100010010001111001001111000110010000110111121221211111212122211222211112121211212212112211112112211122112222221222111111111111111111111111111", "positions_angstrom": [[8.774, 8.687, 11.736], [9.773, 9.97, 11.672], [7.286, 0.102, 13.155], [2.268, 7.276, 9.376], [8.864, 7.868, 6.194], [10.461, 1.972, 11.589], [1.779, 6.069, 10.394], [5.533, 2.681, 6.532], [7.373, 4.471, 5.892], [2.384, 2.802, 8.747], [0.711, 5.602, 16.435], [9.254, 3.842, 10.215], [5.654, 6.714, 10.84], [10.433, 10.126, 8.423], [4.263, 9.598, 9.691], [8.807, 1.103, 9.705], [8.846, 8.095, 10.242], [3.193, 1.639, 9.504], [7.834, 7.392, 9.201], [9.747, 3.645, 5.243], [7.304, 3.575, 8.336], [9.928, 2.061, 5.623], [0.225, 8.279, 15.058], [0.994, 6.71, 13.011], [4.35, 5.27, 8.652], [6.373, 3.944, 7.042], [2.196, 8.49, 10.472], [0.784, 9.171, 7.41], [3.167, 4.187, 8.532], [1.746, 5.693, 12.009], [0.84, 4.33, 11.964], [6.188, 0.344, 5.513], [8.029, 0.079, 7.358], [1.421, 7.861, 8.096], [0.186, 3.378, 10.851], [2.064, 2.247, 7.284], [4.922, 0.519, 7.866], [4.542, 0.941, 12.24], [10.311, 8.581, 6.273], [8.949, 4.845, 6.024], [3.718, 6.763, 8.731], [4.435, 7.626, 11.431], [7.871, 10.116, 14.528], [8.565, 4.456, 8.891], [4.48, 0.652, 9.41], [1.906, 10.106, 6.727], [2.13, 1.106, 6.151], [9.268, 0.952, 11.275], [5.07, 1.144, 6.365], [5.334, 5.141, 7.383], [3.633, 8.96, 11.024], [5.755, 0.607, 13.283], [5.308, 1.166, 10.74], [7.97, 5.818, 9.435], [7.746, 10.481, 5.752], [3.649, 1.097, 5.567], [9.071, 6.394, 5.519], [5.149, 5.266, 10.1], [6.548, 6.265, 12.064], [9.815, 1.931, 7.252], [0.899, 1.515, 5.152], [3.855, 2.267, 12.714], [9.45, 4.824, 7.581], [9.256, 0.728, 8.191], [8.181, 7.773, 7.679], [7.981, 8.925, 5.313], [3.153, 5.316, 12.74], [8.027, 1.314, 12.282], [8.751, 1.072, 5.035], [10.282, 7.196, 13.993], [6.318, 7.657, 9.666], [1.068, 3.159, 9.543], [10.298, 2.324, 19.872], [7.041, 9.098, 24.535], [1.901, 4.876, 18.05], [8.791, 6.514, 23.436], [5.289, 1.262, 23.434], [3.43, 6.786, 20.308], [5.289, 6.511, 23.438], [6.848, 7.808, 20.134], [7.078, 5.7, 20.75], [7.2, 7.708, 17.484], [5.662, 8.72, 18.555], [1.76, 6.925, 18.84], [1.788, 10.393, 24.905], [8.464, 3.825, 20.8], [0.044, 5.105, 22.957], [8.957, 6.472, 21.301], [0.04, 9.1, 24.536], [1.789, 6.512, 23.441], [0.036, 10.354, 22.952], [9.354, 9.13, 20.284], [3.907, 2.279, 19.182], [3.538, 10.349, 22.95], [0.04, 3.848, 24.538], [7.041, 2.375, 23.146], [1.787, 2.698, 24.962], [5.193, 6.383, 21.357], [7.55, 9.442, 21.025], [0.048, 4.922, 19.364], [7.339, 2.604, 18.675], [8.791, 7.949, 24.963], [1.571, 6.299, 21.319], [5.289, 10.39, 24.907], [7.022, 2.262, 20.582], [0.041, 7.631, 23.146], [3.315, 4.809, 19.639], [9.38, 7.297, 18.383], [8.788, 10.391, 24.911], [2.485, 1.197, 18.331], [8.791, 1.263, 23.436], [3.54, 9.098, 24.534], [0.085, 0.268, 20.341], [1.79, 7.952, 24.965], [5.268, 1.681, 21.403], [3.267, 5.121, 16.736], [7.042, 10.348, 22.95], [3.539, 7.624, 23.149], [0.689, 0.128, 18.472], [4.567, 7.105, 18.629], [9.304, 4.219, 16.484], [3.867, 3.205, 20.884], [0.039, 2.382, 23.143], [9.128, 3.437, 18.568], [2.239, 0.466, 20.568], [7.041, 7.625, 23.147], [8.787, 5.14, 24.908], [0.103, 7.262, 20.06], [5.855, 4.014, 20.498], [8.584, 0.947, 21.289], [5.29, 2.698, 24.96], [3.536, 5.097, 22.954], [0.169, 4.018, 21.139], [1.885, 3.142, 21.373], [7.037, 5.099, 22.952], [3.539, 2.375, 23.147], [5.288, 5.14, 24.91], [3.538, 3.847, 24.538], [8.791, 2.699, 24.964], [1.787, 1.264, 23.432], [3.836, 9.946, 18.246], [5.29, 7.95, 24.961], [7.04, 3.846, 24.536], [1.79, 5.141, 24.917], [9.438, 2.014, 17.112], [4.044, 5.795, 13.816], [9.251, 9.86, 16.64], [7.293, 9.291, 12.113], [10.041, 5.295, 15.885], [3.602, 10.098, 12.164], [2.47, 9.564, 20.647], [2.522, 3.086, 14.772], [0.042, 2.664, 15.026], [5.333, 9.56, 16.571], [6.118, 3.748, 12.304], [6.585, 10.366, 19.64], [3.938, 7.048, 14.292], [3.591, 8.839, 20.547], [9.12, 7.669, 12.931], [9.826, 2.838, 16.091], [6.457, 7.572, 14.419], [7.68, 5.621, 18.711], [2.53, 7.727, 16.279], [4.963, 4.884, 14.244], [1.679, 2.908, 17.684], [8.092, 6.909, 18.21], [3.521, 0.872, 16.478], [1.223, 8.939, 20.728], [4.285, 10.34, 16.982], [5.41, 4.435, 17.674], [9.512, 5.914, 14.765]]}, "structure_after_r2SCAN": {"cell_angstrom": [10.5, 10.5, 30.0], "elements": "Si O Si Si Si O O O O Si O O Si O O O O O Si O O Si O O Si Si O Si O Si O O O O Si O O Si O Si O O O Si Si O Si Si Si O Si O O O Si O O O O O O O O Si O O O O O Si O O O Hf Hf Hf Hf Hf Hf O Hf O Hf O O O O O Hf Hf O O O O Hf O O O Hf O O O O O Hf O O O O Hf Hf Hf Hf O O O O O O O O Hf O Hf O O O Hf O O O O Hf O O O O Hf O Hf O O Hf O O B Ba O B O B Ba O O Ba O O O O B Ba O Ba O O B O O B Ba O", "tags": "111101100011101111100011001001100010010001111001001111000110010000110111121221211111212122211222211112121211212212112211112112211122112222221222111111111111111111111111111", "positions_angstrom": [[8.691, 8.786, 11.629], [9.747, 10.013, 11.65], [7.223, 0.192, 13.039], [2.264, 7.272, 9.368], [8.864, 7.868, 6.194], [10.516, 1.962, 11.536], [1.737, 6.062, 10.351], [5.533, 2.681, 6.532], [7.373, 4.471, 5.892], [2.384, 2.802, 8.747], [0.475, 5.421, 16.013], [9.237, 3.828, 10.205], [5.646, 6.688, 10.812], [10.433, 10.126, 8.423], [4.229, 9.577, 9.666], [8.801, 1.135, 9.685], [8.794, 8.206, 10.141], [3.159, 1.609, 9.494], [7.804, 7.395, 9.18], [9.747, 3.645, 5.243], [7.304, 3.575, 8.336], [9.928, 2.061, 5.623], [0.013, 8.26, 14.916], [0.905, 6.722, 12.938], [4.35, 5.27, 8.652], [6.373, 3.944, 7.042], [2.198, 8.465, 10.49], [0.784, 9.171, 7.41], [3.167, 4.187, 8.532], [1.696, 5.704, 11.966], [0.798, 4.337, 11.939], [6.188, 0.344, 5.513], [8.029, 0.079, 7.358], [1.421, 7.861, 8.096], [0.178, 3.382, 10.817], [2.064, 2.247, 7.284], [4.922, 0.519, 7.866], [4.505, 0.985, 12.156], [10.311, 8.581, 6.273], [8.949, 4.845, 6.024], [3.718, 6.763, 8.731], [4.445, 7.609, 11.417], [7.781, 10.12, 14.379], [8.561, 4.463, 8.889], [4.451, 0.63, 9.388], [1.906, 10.106, 6.727], [2.13, 1.106, 6.151], [9.275, 0.998, 11.251], [5.07, 1.144, 6.365], [5.334, 5.141, 7.383], [3.641, 8.942, 11.019], [5.732, 0.792, 13.21], [5.316, 1.147, 10.674], [8.006, 5.834, 9.45], [7.746, 10.481, 5.752], [3.649, 1.097, 5.567], [9.071, 6.394, 5.519], [5.138, 5.241, 10.091], [6.571, 6.244, 12.003], [9.815, 1.931, 7.252], [0.899, 1.515, 5.152], [3.753, 2.309, 12.492], [9.45, 4.824, 7.581], [9.256, 0.728, 8.191], [8.181, 7.773, 7.679], [7.981, 8.925, 5.313], [3.086, 5.284, 12.685], [8.024, 1.399, 12.22], [8.751, 1.072, 5.035], [10.11, 7.195, 13.826], [6.276, 7.619, 9.612], [1.055, 3.192, 9.505], [10.064, 2.107, 19.359], [6.796, 8.856, 24.011], [1.671, 4.684, 17.589], [8.546, 6.272, 22.912], [5.043, 1.02, 22.91], [3.185, 6.595, 19.821], [5.044, 6.27, 22.913], [6.573, 7.623, 19.643], [6.817, 5.467, 20.228], [6.947, 7.542, 17.026], [5.385, 8.564, 18.097], [1.514, 6.736, 18.366], [1.543, 10.151, 24.381], [8.218, 3.598, 20.262], [-0.201, 4.863, 22.433], [8.7, 6.264, 20.781], [-0.205, 8.859, 24.012], [1.544, 6.27, 22.917], [-0.209, 10.113, 22.428], [9.123, 8.944, 19.724], [3.643, 2.106, 18.685], [3.292, 10.108, 22.426], [-0.205, 3.607, 24.014], [6.796, 2.133, 22.622], [1.542, 2.457, 24.437], [4.948, 6.157, 20.838], [7.33, 9.221, 20.517], [-0.19, 4.715, 18.87], [7.096, 2.383, 18.15], [8.546, 7.708, 24.439], [1.324, 6.083, 20.814], [5.044, 10.149, 24.382], [6.766, 2.029, 20.048], [-0.204, 7.389, 22.622], [3.092, 4.63, 19.15], [9.123, 7.063, 17.893], [8.542, 10.149, 24.386], [2.231, 1.037, 17.835], [8.546, 1.021, 22.912], [3.295, 8.856, 24.01], [-0.144, 0.074, 19.9], [1.544, 7.71, 24.44], [5.017, 1.466, 20.886], [2.993, 4.937, 16.243], [6.796, 10.106, 22.426], [3.294, 7.383, 22.624], [0.494, -0.073, 18.03], [4.288, 6.957, 18.128], [8.985, 4.126, 16.06], [3.631, 3.01, 20.395], [-0.206, 2.141, 22.619], [8.872, 3.254, 18.078], [1.979, 0.276, 20.183], [6.796, 7.383, 22.623], [8.542, 4.899, 24.384], [-0.141, 7.059, 19.566], [5.618, 3.788, 19.97], [8.354, 0.728, 20.782], [5.045, 2.457, 24.436], [3.291, 4.856, 22.43], [-0.08, 3.786, 20.63], [1.644, 2.94, 20.86], [6.792, 4.857, 22.428], [3.294, 2.134, 22.623], [5.042, 4.898, 24.386], [3.293, 3.605, 24.014], [8.546, 2.458, 24.439], [1.542, 1.022, 22.908], [3.59, 9.796, 17.776], [5.045, 7.708, 24.437], [6.795, 3.605, 24.012], [1.544, 4.9, 24.393], [9.211, 1.89, 16.574], [4.02, 5.707, 13.744], [8.994, 9.685, 16.498], [7.211, 9.422, 11.947], [9.765, 5.193, 15.527], [3.643, 10.086, 12.154], [2.233, 9.37, 20.202], [2.166, 2.994, 14.383], [-0.361, 2.691, 14.445], [5.105, 9.437, 16.109], [6.168, 3.709, 12.245], [6.377, 10.19, 19.158], [3.947, 6.968, 14.185], [3.361, 8.658, 20.054], [9.002, 7.7, 12.748], [9.505, 2.759, 15.566], [6.389, 7.627, 14.27], [7.394, 5.43, 18.202], [2.33, 7.643, 15.96], [4.937, 4.786, 14.147], [1.42, 2.728, 17.162], [7.827, 6.708, 17.725], [3.267, 0.711, 15.993], [0.992, 8.726, 20.25], [4.047, 10.203, 16.515], [5.181, 4.22, 17.066], [9.239, 5.931, 14.49]]}, "run_times": ["melt and quench of 2 cells with the learned potential PET-MAD, 64 runs (171 atoms): 2,115 to 7,243 s each on 4 vCPUs (AMD EPYC, Intel Xeon).", "r²SCAN relaxation, 126 runs (171 atoms): 145 to 894 s each on 16 vCPUs (AMD EPYC, Intel Xeon).", "HSE06 single point, 4 runs (171 atoms): 556 to 896 s each on 16 vCPUs (AMD EPYC, Intel Xeon)."]}